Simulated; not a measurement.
{"formula": "Na2PtO2", "space_group": "Immm", "property": "refractive index and optical absorption", "method": {"name": "r²SCAN by independent particles, moved to HSE06's gap, without excitons, local fields, phonons or spin–orbit coupling", "program": "dft", "known_error": "In our tests on 54 crystals with direct gaps over 1.2 eV, it missed the refractive index measured below the gap by 3% on average, while Abbe numbers were about a quarter too high, and absorption near the edge was often only half the measured."}, "notes": ["If p, d or f levels of Pt form a band edge, spin–orbit coupling mixes them, which can brighten a weak or forbidden transition, though not one that parity forbids, and can shrink the spread between polarisations.", "If this gap lies between the filled and the empty d levels of Pt, excitations within that shell can absorb light far below it.", "The onsets share the error of HSE06's gap. We have no test on such crystals, and in our tests on nine compounds of Pd, Pt or Ir without moments, none an oxide, fluoride or chloride, HSE06 missed the measured gap by 0.3 eV on average, either way.", "Coordinates of k are in the reciprocal axes of the conventional cell.", "The remaining notes are on the crystal's structure and ground state.", "In our tests on compounds of Rh, Ir, Pd, Pt or Au with oxygen or a halogen, the gap in r²SCAN was typically 30 to 50% narrower than HSE06's, which may itself be too wide."], "caution": "Some of these results are doubtful; see the notes after them.", "values": {"refractive_index_at_long_wavelengths": 2.06, "electronic_permittivity": 4.26, "refractive_index_at_589_nm": 2.15, "refractive_index_at_589_nm_by_polarisation": {"along a": 2.26, "along b": 2.09, "along c": 2.08}, "birefringence_at_long_wavelengths": 0.169, "birefringence_at_589_nm": 0.184, "abbe_number": 17, "onset_of_direct_absorption_at_1_per_μm_eV": 3.32, "onset_above_band_gap_eV": 0.23, "onset_of_direct_absorption_at_10_per_μm_eV": 3.6, "direct_absorption_at_589_nm_per_μm": 0, "efficiency_of_an_ideal_solar_cell_0.5_μm_thick_by_direct_absorption_percent": 2.0}, "structure": {"cell": {"a": 3.138, "b": 4.571, "c": 9.428}, "sites": [["Na", "4i", 0, 0, 0.3237], ["Pt", "2a", 0, 0, 0], ["O", "4j", 0.5, 0, 0.1401]], "relaxed_in": "r²SCAN", "starting_structure": "a measured one from the Crystallography Open Database"}, "ground_state": {"method": "r²SCAN", "program": "dft", "energy_above_hull_meV_per_atom": 0, "magnetic_order": "none"}, "notes_on_the_results": {"notes": ["Every transition is moved up by 0.96 eV, which makes the least direct gap 3.26 eV, as in HSE06. The band gap in HSE06 is 3.08 eV, and without phonons nothing is absorbed between the two.", "The transition across r²SCAN's least direct gap, at a point near k = (0, 0.46, 0), is weak: its Kane energy 2|p|²/m is 0.06 eV, as a mean over polarisations (0.00 along a, 0.00 along b and 0.17 along c). The first transition at that point whose mean Kane energy is 1 eV or more lies 1.25 eV higher.", "Some polarisation reaches 1 per μm at 3.27 eV, and at 3.57 eV all of them do, a spread of 0.30 eV. By axis, it is first reached at 3.44 eV along a, 3.57 eV along b and 3.27 eV along c.", "Up to 10 eV, the mean ε₂, smoothed, has peaks of 2.5 at 4.5 eV, 5.0 at 5.3 eV, 6.7 at 6.3 eV and 5.8 at 7.7 eV.", "Sunlight (AM1.5G) offers 1.4 mA/cm² above the band gap of 3.08 eV, of which a film 500 nm thick on a mirror, with no reflection at its front, absorbs 0.8 by direct transitions. With only the radiative loss of a perfect absorber with that gap, a film's efficiency would be 2.0%.", "Spin–orbit coupling, which is left out, narrows the least direct gap by 0.12 eV, and may move the onsets by as much."]}, "run_times": {"this_property": ["HSE06 single point with band energies (5 atoms, 135 k-points, bands at 10 k-points): 8 s on 16 vCPUs (AMD EPYC).", "r²SCAN single point with independent-particle optics, 2 runs (5 atoms, 243 k-points): 5 s (1 k-point for the optics, 13 empty bands) and 48 s (21 empty bands) on 4 vCPUs (AMD EPYC).", "Together these used 5.7 vCPU-minutes."]}}